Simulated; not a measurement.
{"material": "amorphous B₀.₆Ga₀.₄O₁.₅ on GaP", "family": "amorphous insulators on silicon, germanium and other cubic channels", "design": {"channel": "GaP", "host": "B", "guest": "Ga", "share": 0.4, "nitrogen": 0}, "what": "one periodic stack of amorphous B₀.₆Ga₀.₄O₁.₅ and GaP(001), with two interfaces", "formula": "Ga72B36O102P40", "method": "A stack is periodic, with two abrupt interfaces on GaP(001), and has no native oxide, interlayer, hydrogen or fixed charge. Both of the channel's faces end in Ga. The insulator has just enough extra anions to take the electrons of the faces' cut bonds. The insulator was melted and quenched between the faces by the learned potential PET-MAD, with every mass set to 25 u, under restraints that keep the channel whole, its back bonds free of anions, the anions apart and the film unpolarised. Then r²SCAN relaxed it for up to about eight steps at one k-point, with the channel's inner planes held, and lined up the two sides by the potentials at their atoms. The insulator's edges are medians over 6 cells of the glass alone, which PET-MAD quenched and r²SCAN relaxed. They are from PBE0 with 1/ε∞ of exact exchange, in one snapshot of PET-MAD's zero-point and 300 K vibrations. The channel's edges are HSE06's at r²SCAN's lattice, with the valence edge raised as spin–orbit coupling raises r²SCAN's. The code is our DFT code, but for the channel's lattice and spin–orbit shift and the glass's ε∞, which are VASP's.", "check_against_measurements": {"summary": "This method failed its check, against internal photoemission from one group on 12 channels and photoemission from seven groups on silicon. Between channels, a change in the insulator's conduction edge over the channel's valence edge was 0.68 eV off (root mean square), where 0.5 was allowed and predicting no change gives 0.70. A change of insulator was 0.69 eV off for electrons, against 0.64, and 0.87 for holes, against 0.92. Without silica, both were about twice as far off as predicting no change. Against internal photoemission, the conduction edges of insulators other than silica lay 0.5 eV too low on silicon, on average, and 0.5 eV too high on germanium. Barriers for holes were 0.7 eV too high on average, and Al₂O₃'s and HfO₂'s on silicon 0.9 to 2.3 eV too high. Nine of the alloy channels weren't compared, SiGe among them. The channel's gap, which the barrier for electrons subtracts, is unchecked, as are the density, the permittivity and the bonds.", "properties": {}}, "caveats": ["The potential feels no long-range field, and it sets where the ions near the interface end up, and so the interface's dipole. Melting eight pairs again in r²SCAN moved their mean barriers by up to 0.7 eV, and the standard errors leave that out.", "A stack has a gap if r²SCAN gives it over 0.3 eV at its one k-point. The others are averaged in, and the mean is unsound if they are the majority.", "By our own rule, a cell is partly crystallised if its cations' strongest Bragg peak is over half a perfect crystal's. Glassy ones have 0.15 to 0.4 of it, and some lie between.", "The hybrid's gaps of these glasses can miss those of real films by about 2 eV either way. Silica's is 9.9 eV against a measured 8.9 (Afanas'ev and Stesmans, 2000)."], "this_stack": {"electron_barrier_ev": 1.95, "hole_barrier_ev": 3.163, "r2scan_gap_at_one_k_point_ev": 2.211}, "mean_of_all_stacks": {"electron_barrier_ev": 1.492, "hole_barrier_ev": 3.618, "percent_with_a_gap": 100.0}, "partly_crystallised": false, "strongest_bragg_peak_of_the_cations": 0.189, "mean_atom_of_the_channel_faces": {"bonds_to_insulator_anions": 2.062, "bonds_to_insulator_cations": 0.188, "bonds_along_the_face": 0.0, "share_with_under_four_bonds": 0.0}, "largest_force_left_ev_angstrom": 0.333, "quench_ps": 14.1, "structure_from_learned_potential": {"lattice_angstrom": [[10.9, 0.0, 0.0], [0.0, 10.9, 0.0], [0.0, 0.0, 34.849]], "sites_fractional": [["Ga", 0.0075, 0.9749, 0.3917], ["Ga", 0.2676, 0.2745, 0.3901], ["Ga", 0.0118, 0.5031, 0.3831], ["Ga", 0.2449, 0.7263, 0.3827], ["Ga", 0.4753, 0.9778, 0.3925], ["Ga", 0.8072, 0.2873, 0.3955], ["Ga", 0.4945, 0.4912, 0.3904], ["Ga", 0.7778, 0.7709, 0.3835], ["P", 0.1321, 0.3723, 0.3476], ["P", 0.3719, 0.124, 0.3543], ["P", 0.126, 0.8658, 0.348], ["P", 0.3847, 0.6169, 0.3477], ["P", 0.6382, 0.3727, 0.3552], ["P", 0.8888, 0.1264, 0.3569], ["P", 0.6233, 0.8792, 0.3525], ["P", 0.8753, 0.6214, 0.3479], ["Ga", 0.0007, 0.2467, 0.3124], ["Ga", 0.2487, 0.0017, 0.3129], ["Ga", 0.0002, 0.7478, 0.3101], ["Ga", 0.2532, 0.5007, 0.3102], ["Ga", 0.5046, 0.2487, 0.315], ["Ga", 0.7518, 0.0073, 0.3148], ["Ga", 0.5042, 0.7526, 0.312], ["Ga", 0.7439, 0.4975, 0.3119], ["P", 0.125, 0.125, 0.2737], ["P", 0.375, 0.375, 0.2737], ["P", 0.125, 0.625, 0.2737], ["P", 0.375, 0.875, 0.2737], ["P", 0.625, 0.125, 0.2737], ["P", 0.875, 0.375, 0.2737], ["P", 0.625, 0.625, 0.2737], ["P", 0.875, 0.875, 0.2737], ["Ga", 0.0, 0.0, 0.2346], ["Ga", 0.25, 0.25, 0.2346], ["Ga", 0.0, 0.5, 0.2346], ["Ga", 0.25, 0.75, 0.2346], ["Ga", 0.5, 0.0, 0.2346], ["Ga", 0.75, 0.25, 0.2346], ["Ga", 0.5, 0.5, 0.2346], ["Ga", 0.75, 0.75, 0.2346], ["P", 0.125, 0.375, 0.1955], ["P", 0.375, 0.125, 0.1955], ["P", 0.125, 0.875, 0.1955], ["P", 0.375, 0.625, 0.1955], ["P", 0.625, 0.375, 0.1955], ["P", 0.875, 0.125, 0.1955], ["P", 0.625, 0.875, 0.1955], ["P", 0.875, 0.625, 0.1955], ["Ga", 0.0, 0.25, 0.1564], ["Ga", 0.25, 0.0, 0.1564], ["Ga", 0.0, 0.75, 0.1564], ["Ga", 0.25, 0.5, 0.1564], ["Ga", 0.5, 0.25, 0.1564], ["Ga", 0.75, 0.0, 0.1564], ["Ga", 0.5, 0.75, 0.1564], ["Ga", 0.75, 0.5, 0.1564], ["P", 0.125, 0.125, 0.1173], ["P", 0.375, 0.375, 0.1173], ["P", 0.125, 0.625, 0.1173], ["P", 0.375, 0.875, 0.1173], ["P", 0.625, 0.125, 0.1173], ["P", 0.875, 0.375, 0.1173], ["P", 0.625, 0.625, 0.1173], ["P", 0.875, 0.875, 0.1173], ["Ga", 0.0022, 0.9972, 0.0782], ["Ga", 0.253, 0.247, 0.0777], ["Ga", 0.0039, 0.497, 0.0783], ["Ga", 0.2544, 0.7467, 0.0795], ["Ga", 0.5011, 0.004, 0.0769], ["Ga", 0.7508, 0.2461, 0.0776], ["Ga", 0.5082, 0.495, 0.0783], ["Ga", 0.7556, 0.7472, 0.0774], ["P", 0.1334, 0.3773, 0.0382], ["P", 0.3779, 0.1318, 0.0363], ["P", 0.131, 0.8698, 0.0409], ["P", 0.3837, 0.6232, 0.0416], ["P", 0.6277, 0.3693, 0.0374], ["P", 0.879, 0.1223, 0.0392], ["P", 0.6359, 0.8794, 0.0399], ["P", 0.8846, 0.6194, 0.0372], ["Ga", 0.9921, 0.2645, 0.0037], ["Ga", 0.256, 0.9924, 0.0021], ["Ga", 0.0369, 0.7225, 0.0018], ["Ga", 0.2729, 0.4944, 0.0004], ["Ga", 0.4813, 0.2786, 0.995], ["Ga", 0.7648, 0.9928, 0.9974], ["Ga", 0.4906, 0.7687, 0.0066], ["Ga", 0.7586, 0.4902, 0.0001], ["O", 0.3716, 0.4019, 0.4819], ["O", 0.0701, 0.6998, 0.8226], ["O", 0.8481, 0.0617, 0.5297], ["O", 0.1627, 0.023, 0.9593], ["O", 0.6198, 0.5804, 0.8529], ["O", 0.2734, 0.6924, 0.4384], ["Ga", 0.4219, 0.0649, 0.6218], ["B", 0.7334, 0.7736, 0.6875], ["Ga", 0.8062, 0.8392, 0.4612], ["O", 0.6928, 0.9082, 0.5377], ["O", 0.1957, 0.8413, 0.7022], ["B", 0.9423, 0.6922, 0.6979], ["O", 0.5814, 0.9705, 0.6496], ["O", 0.7179, 0.894, 0.6975], ["O", 0.7863, 0.4898, 0.6377], ["O", 0.9821, 0.2214, 0.9527], ["O", 0.255, 0.0866, 0.5996], ["Ga", 0.091, 0.396, 0.553], ["B", 0.109, 0.0174, 0.7932], ["O", 0.3443, 0.8575, 0.4785], ["O", 0.8704, 0.8873, 0.7765], ["B", 0.8708, 0.5128, 0.5367], ["O", 0.8714, 0.3827, 0.9766], ["O", 0.5857, 0.6902, 0.591], ["O", 0.0738, 0.097, 0.5633], ["Ga", 0.9852, 0.7697, 0.7748], ["O", 0.3043, 0.816, 0.912], ["B", 0.6607, 0.058, 0.7968], ["O", 0.4099, 0.9646, 0.851], ["O", 0.6693, 0.1454, 0.8995], ["B", 0.4199, 0.8446, 0.8415], ["O", 0.0307, 0.71, 0.7258], ["O", 0.5245, 0.0698, 0.4321], ["O", 0.5055, 0.4885, 0.6235], ["Ga", 0.7547, 0.2062, 0.5463], ["O", 0.4221, 0.0269, 0.5132], ["Ga", 0.194, 0.7115, 0.9344], ["O", 0.3826, 0.1852, 0.8739], ["O", 0.245, 0.6791, 0.7452], ["B", 0.1743, 0.713, 0.7131], ["B", 0.6221, 0.9667, 0.6866], ["Ga", 0.1771, 0.9844, 0.64], ["Ga", 0.5544, 0.822, 0.6221], ["O", 0.3848, 0.4028, 0.9748], ["O", 0.3272, 0.0222, 0.6646], ["O", 0.2632, 0.2103, 0.9489], ["O", 0.5423, 0.7534, 0.954], ["B", 0.4501, 0.4605, 0.5066], ["O", 0.7465, 0.5154, 0.5384], ["B", 0.6008, 0.1207, 0.9367], ["Ga", 0.7586, 0.6319, 0.874], ["B", 0.8875, 0.3002, 0.9456], ["O", 0.3689, 0.8512, 0.4092], ["O", 0.127, 0.8989, 0.7778], ["B", 0.1565, 0.6192, 0.4451], ["B", 0.6607, 0.5231, 0.5096], ["O", 0.048, 0.3056, 0.5083], ["O", 0.1782, 0.5356, 0.5561], ["O", 0.3074, 0.4366, 0.8998], ["O", 0.3019, 0.655, 0.5986], ["Ga", 0.6448, 0.5728, 0.6325], ["O", 0.8128, 0.2954, 0.9149], ["O", 0.9193, 0.9255, 0.915], ["O", 0.1132, 0.6202, 0.4041], ["O", 0.8763, 0.8751, 0.9803], ["O", 0.6677, 0.9247, 0.4539], ["O", 0.9459, 0.5614, 0.5089], ["B", 0.3099, 0.544, 0.8823], ["O", 0.9165, 0.6119, 0.8651], ["Ga", 0.2575, 0.0707, 0.8561], ["O", 0.2168, 0.285, 0.4419], ["O", 0.9767, 0.6585, 0.6621], ["O", 0.7914, 0.284, 0.5014], ["B", 0.7914, 0.1858, 0.8945], ["B", 0.2965, 0.758, 0.624], ["O", 0.199, 0.8298, 0.6201], ["B", 0.6175, 0.0385, 0.456], ["O", 0.8876, 0.643, 0.7969], ["O", 0.7762, 0.078, 0.7835], ["Ga", 0.4376, 0.8832, 0.9351], ["O", 0.3797, 0.8846, 0.9854], ["O", 0.8855, 0.8738, 0.4121], ["O", 0.7416, 0.7011, 0.4308], ["O", 0.4669, 0.9321, 0.589], ["O", 0.9251, 0.4418, 0.565], ["O", 0.146, 0.1247, 0.8979], ["O", 0.206, 0.0843, 0.8064], ["O", 0.0353, 0.7732, 0.9497], ["Ga", 0.066, 0.3564, 0.4583], ["O", 0.8766, 0.1296, 0.8733], ["B", 0.3336, 0.9774, 0.492], ["B", 0.881, 0.0073, 0.7837], ["B", 0.1919, 0.585, 0.5908], ["O", 0.3979, 0.7778, 0.6482], ["O", 0.2044, 0.6251, 0.8868], ["B", 0.7223, 0.2308, 0.4731], ["O", 0.7216, 0.7112, 0.9172], ["O", 0.4147, 0.5402, 0.5339], ["O", 0.9495, 0.3858, 0.4191], ["O", 0.5555, 0.0255, 0.7145], ["O", 0.6717, 0.0924, 0.9685], ["O", 0.6608, 0.1241, 0.482], ["B", 0.5137, 0.644, 0.855], ["Ga", 0.3518, 0.8792, 0.6912], ["O", 0.3602, 0.408, 0.412], ["O", 0.1749, 0.6185, 0.9778], ["O", 0.1302, 0.93, 0.862], ["O", 0.0298, 0.0503, 0.6456], ["B", 0.5217, 0.9633, 0.7474], ["O", 0.8222, 0.7097, 0.706], ["Ga", 0.2754, 0.8193, 0.7698], ["O", 0.6692, 0.6232, 0.4863], ["O", 0.7162, 0.2755, 0.4371], ["B", 0.9733, 0.6743, 0.4917], ["O", 0.2262, 0.0408, 0.4848], ["O", 0.1099, 0.5672, 0.6192], ["Ga", 0.3708, 0.2923, 0.9181], ["O", 0.0727, 0.6816, 0.4686], ["O", 0.4169, 0.887, 0.7418], ["Ga", 0.5263, 0.0915, 0.8677], ["O", 0.6078, 0.1333, 0.5618], ["O", 0.6168, 0.1238, 0.8259], ["Ga", 0.9434, 0.0678, 0.6031], ["B", 0.1761, 0.1606, 0.5799], ["B", 0.1883, 0.1219, 0.9364], ["O", 0.6547, 0.7232, 0.6608], ["O", 0.8428, 0.9444, 0.5873], ["B", 0.0941, 0.6201, 0.6548], ["B", 0.1331, 0.044, 0.4581], ["B", 0.9549, 0.6434, 0.8289], ["O", 0.1444, 0.0053, 0.4213], ["O", 0.1833, 0.4909, 0.4558], ["O", 0.5193, 0.0184, 0.9196], ["O", 0.5197, 0.2304, 0.9447], ["O", 0.5786, 0.9691, 0.7809], ["O", 0.404, 0.5868, 0.86], ["Ga", 0.5446, 0.9818, 0.5447], ["O", 0.6597, 0.3233, 0.5811], ["O", 0.9012, 0.7752, 0.4975], ["B", 0.5803, 0.2266, 0.589], ["O", 0.3208, 0.7919, 0.8217], ["O", 0.183, 0.2826, 0.5778], ["O", 0.1855, 0.6317, 0.6803], ["B", 0.7952, 0.9626, 0.552], ["O", 0.5565, 0.5817, 0.4287], ["B", 0.9417, 0.8647, 0.947], ["B", 0.2955, 0.4025, 0.4503], ["B", 0.6469, 0.6799, 0.9464], ["Ga", 0.0058, 0.0306, 0.8862], ["Ga", 0.9999, 0.1381, 0.5174], ["Ga", 0.1819, 0.7712, 0.855], ["Ga", 0.8107, 0.3748, 0.6036], ["B", 0.3304, 0.8053, 0.4444], ["O", 0.6605, 0.5839, 0.9703], ["O", 0.5752, 0.4339, 0.5036], ["O", 0.4957, 0.2122, 0.6157], ["O", 0.9921, 0.0647, 0.7925], ["O", 0.5169, 0.7728, 0.8517], ["O", 0.0205, 0.0903, 0.4684], ["B", 0.6499, 0.6309, 0.4476], ["O", 0.865, 0.2171, 0.5908], ["Ga", 0.4569, 0.5749, 0.5826]]}, "structure_after_r2scan": {"lattice_angstrom": [[10.9, 0.0, 0.0], [0.0, 10.9, 0.0], [0.0, 0.0, 34.849]], "sites_fractional": [["Ga", 1.0, 0.9783, 0.3918], ["Ga", 0.2622, 0.2741, 0.3908], ["Ga", 0.007, 0.5064, 0.3827], ["Ga", 0.2407, 0.7272, 0.3839], ["Ga", 0.4661, 0.979, 0.3947], ["Ga", 0.8084, 0.2865, 0.3943], ["Ga", 0.4888, 0.4933, 0.3925], ["Ga", 0.7687, 0.7737, 0.3849], ["P", 0.1293, 0.3743, 0.3478], ["P", 0.3686, 0.125, 0.3547], ["P", 0.1233, 0.8676, 0.3492], ["P", 0.3819, 0.6185, 0.3489], ["P", 0.6354, 0.3745, 0.3572], ["P", 0.8875, 0.1276, 0.3553], ["P", 0.6167, 0.8832, 0.3535], ["P", 0.8687, 0.6252, 0.3488], ["Ga", 0.001, 0.2472, 0.3119], ["Ga", 0.2475, 0.0009, 0.313], ["Ga", 0.9987, 0.748, 0.3108], ["Ga", 0.253, 0.5009, 0.3105], ["Ga", 0.5039, 0.2488, 0.3156], ["Ga", 0.7502, 0.0064, 0.3148], ["Ga", 0.503, 0.7526, 0.3124], ["Ga", 0.7424, 0.4968, 0.3124], ["P", 0.125, 0.125, 0.2737], ["P", 0.375, 0.375, 0.2737], ["P", 0.125, 0.625, 0.2737], ["P", 0.375, 0.875, 0.2737], ["P", 0.625, 0.125, 0.2737], ["P", 0.875, 0.375, 0.2737], ["P", 0.625, 0.625, 0.2737], ["P", 0.875, 0.875, 0.2737], ["Ga", 0.0, 0.0, 0.2346], ["Ga", 0.25, 0.25, 0.2346], ["Ga", 0.0, 0.5, 0.2346], ["Ga", 0.25, 0.75, 0.2346], ["Ga", 0.5, 0.0, 0.2346], ["Ga", 0.75, 0.25, 0.2346], ["Ga", 0.5, 0.5, 0.2346], ["Ga", 0.75, 0.75, 0.2346], ["P", 0.125, 0.375, 0.1955], ["P", 0.375, 0.125, 0.1955], ["P", 0.125, 0.875, 0.1955], ["P", 0.375, 0.625, 0.1955], ["P", 0.625, 0.375, 0.1955], ["P", 0.875, 0.125, 0.1955], ["P", 0.625, 0.875, 0.1955], ["P", 0.875, 0.625, 0.1955], ["Ga", 0.0, 0.25, 0.1564], ["Ga", 0.25, 0.0, 0.1564], ["Ga", 0.0, 0.75, 0.1564], ["Ga", 0.25, 0.5, 0.1564], ["Ga", 0.5, 0.25, 0.1564], ["Ga", 0.75, 0.0, 0.1564], ["Ga", 0.5, 0.75, 0.1564], ["Ga", 0.75, 0.5, 0.1564], ["P", 0.125, 0.125, 0.1173], ["P", 0.375, 0.375, 0.1173], ["P", 0.125, 0.625, 0.1173], ["P", 0.375, 0.875, 0.1173], ["P", 0.625, 0.125, 0.1173], ["P", 0.875, 0.375, 0.1173], ["P", 0.625, 0.625, 0.1173], ["P", 0.875, 0.875, 0.1173], ["Ga", 0.9976, 0.0003, 0.0783], ["Ga", 0.249, 0.2506, 0.078], ["Ga", 0.0019, 0.4972, 0.0787], ["Ga", 0.2521, 0.7482, 0.0796], ["Ga", 0.4969, 0.0055, 0.0777], ["Ga", 0.748, 0.2486, 0.0776], ["Ga", 0.5037, 0.498, 0.0784], ["Ga", 0.7527, 0.7487, 0.0779], ["P", 0.1277, 0.3783, 0.0376], ["P", 0.3729, 0.1338, 0.0375], ["P", 0.124, 0.8695, 0.0421], ["P", 0.3772, 0.6232, 0.0409], ["P", 0.6212, 0.3717, 0.0377], ["P", 0.8727, 0.124, 0.0385], ["P", 0.6264, 0.878, 0.0418], ["P", 0.8789, 0.6185, 0.0391], ["Ga", 0.9855, 0.2667, 0.003], ["Ga", 0.2496, 0.9934, 0.0047], ["Ga", 0.0245, 0.7245, 0.0035], ["Ga", 0.2592, 0.502, 0.9994], ["Ga", 0.4721, 0.2811, 0.9969], ["Ga", 0.7479, 0.9945, 0.9996], ["Ga", 0.4859, 0.7682, 0.0066], ["Ga", 0.7504, 0.4965, 0.0012], ["O", 0.3553, 0.4052, 0.4827], ["O", 0.025, 0.6913, 0.8129], ["O", 0.8057, 0.0525, 0.5286], ["O", 0.1509, 0.0257, 0.9636], ["O", 0.5689, 0.6002, 0.8506], ["O", 0.2618, 0.6942, 0.4404], ["Ga", 0.3601, 0.0762, 0.6169], ["B", 0.6692, 0.7645, 0.6943], ["Ga", 0.7973, 0.8582, 0.4612], ["O", 0.6536, 0.8991, 0.54], ["O", 0.1361, 0.8876, 0.6966], ["B", 0.8897, 0.7157, 0.6978], ["O", 0.5589, 0.9676, 0.6519], ["O", 0.6273, 0.8722, 0.7099], ["O", 0.7428, 0.4888, 0.6334], ["O", 0.9669, 0.2263, 0.952], ["O", 0.2021, 0.0804, 0.5961], ["Ga", 0.0705, 0.4016, 0.5523], ["B", 0.0523, 0.0416, 0.7973], ["O", 0.3094, 0.8669, 0.4797], ["O", 0.8176, 0.9274, 0.773], ["B", 0.8548, 0.5234, 0.5386], ["O", 0.8617, 0.3881, 0.9776], ["O", 0.5414, 0.6977, 0.5939], ["O", 0.0232, 0.1137, 0.5605], ["Ga", 0.9258, 0.8044, 0.7724], ["O", 0.2817, 0.8197, 0.9137], ["B", 0.613, 0.0951, 0.7975], ["O", 0.3642, 0.9858, 0.8531], ["O", 0.648, 0.1411, 0.9038], ["B", 0.362, 0.8639, 0.8442], ["O", 0.9815, 0.7479, 0.7238], ["O", 0.4956, 0.0716, 0.4363], ["O", 0.4616, 0.4902, 0.623], ["Ga", 0.7088, 0.1951, 0.5454], ["O", 0.3902, 0.0279, 0.5167], ["Ga", 0.1647, 0.7221, 0.9336], ["O", 0.3592, 0.2116, 0.8769], ["O", 0.2022, 0.7324, 0.7392], ["B", 0.118, 0.7578, 0.7091], ["B", 0.5694, 0.9643, 0.6901], ["Ga", 0.1245, 0.9875, 0.6459], ["Ga", 0.5111, 0.8261, 0.6267], ["O", 0.371, 0.4036, 0.9747], ["O", 0.2841, 0.0427, 0.6634], ["O", 0.2295, 0.2211, 0.9485], ["O", 0.5296, 0.7583, 0.9529], ["B", 0.4293, 0.4698, 0.5072], ["O", 0.7287, 0.5154, 0.5403], ["B", 0.5759, 0.1206, 0.9397], ["Ga", 0.717, 0.6353, 0.8682], ["B", 0.8709, 0.3044, 0.9466], ["O", 0.3586, 0.8528, 0.4113], ["O", 0.0703, 0.9261, 0.7798], ["B", 0.143, 0.6233, 0.4454], ["B", 0.643, 0.5315, 0.5117], ["O", 0.0283, 0.3203, 0.5067], ["O", 0.1572, 0.539, 0.5602], ["O", 0.2778, 0.4586, 0.9043], ["O", 0.264, 0.6659, 0.6029], ["Ga", 0.602, 0.5727, 0.6325], ["O", 0.7865, 0.2973, 0.9185], ["O", 0.8903, 0.9637, 0.9316], ["O", 0.1035, 0.6266, 0.4041], ["O", 0.8541, 0.8622, 0.9887], ["O", 0.6633, 0.9511, 0.4557], ["O", 0.9277, 0.5787, 0.5121], ["B", 0.2682, 0.5565, 0.8821], ["O", 0.8728, 0.6081, 0.857], ["Ga", 0.2352, 0.1087, 0.8582], ["O", 0.2066, 0.2874, 0.442], ["O", 0.9184, 0.6867, 0.6612], ["O", 0.7894, 0.2697, 0.5028], ["B", 0.7671, 0.1868, 0.8983], ["B", 0.2556, 0.7717, 0.6273], ["O", 0.1616, 0.8447, 0.6201], ["B", 0.5939, 0.0532, 0.4591], ["O", 0.822, 0.6868, 0.7949], ["O", 0.7247, 0.1172, 0.7812], ["Ga", 0.4155, 0.8826, 0.9364], ["O", 0.372, 0.8857, 0.988], ["O", 0.8764, 0.8791, 0.412], ["O", 0.7213, 0.7198, 0.4333], ["O", 0.4217, 0.933, 0.5925], ["O", 0.9069, 0.4492, 0.5662], ["O", 0.1267, 0.1015, 0.8997], ["O", 0.1502, 0.0977, 0.8144], ["O", 0.0109, 0.7824, 0.9516], ["Ga", 0.056, 0.3589, 0.4571], ["O", 0.8525, 0.133, 0.8766], ["B", 0.3001, 0.9848, 0.4948], ["B", 0.8294, 0.0458, 0.7821], ["B", 0.1527, 0.6028, 0.5926], ["O", 0.3523, 0.7924, 0.6536], ["O", 0.1592, 0.6341, 0.8861], ["B", 0.7162, 0.2218, 0.4734], ["O", 0.7043, 0.6942, 0.9156], ["O", 0.3883, 0.5518, 0.5331], ["O", 0.94, 0.3891, 0.4179], ["O", 0.5055, 0.047, 0.7127], ["O", 0.6388, 0.0858, 0.9728], ["O", 0.6227, 0.1468, 0.4857], ["B", 0.4611, 0.6603, 0.8531], ["Ga", 0.3045, 0.9057, 0.693], ["O", 0.3518, 0.4099, 0.4126], ["O", 0.1591, 0.6261, 0.9776], ["O", 0.0303, 0.8953, 0.8632], ["O", 0.982, 0.0645, 0.6453], ["B", 0.4661, 0.0039, 0.7474], ["O", 0.7733, 0.718, 0.7107], ["Ga", 0.2231, 0.8553, 0.7722], ["O", 0.6574, 0.6328, 0.4892], ["O", 0.7317, 0.2363, 0.4359], ["B", 0.958, 0.6863, 0.4924], ["O", 0.194, 0.0508, 0.4889], ["O", 0.0546, 0.6052, 0.6165], ["Ga", 0.3449, 0.3129, 0.9238], ["O", 0.0565, 0.6835, 0.4687], ["O", 0.3569, 0.9316, 0.7447], ["Ga", 0.4952, 0.1029, 0.8719], ["O", 0.5719, 0.121, 0.5661], ["O", 0.589, 0.1424, 0.8321], ["Ga", 0.9028, 0.0751, 0.6012], ["B", 0.1326, 0.1623, 0.5767], ["B", 0.1681, 0.12, 0.9384], ["O", 0.6058, 0.7131, 0.6649], ["O", 0.8082, 0.9443, 0.5876], ["B", 0.0374, 0.6565, 0.6519], ["B", 0.1057, 0.0553, 0.4608], ["B", 0.9038, 0.6548, 0.8217], ["O", 0.1264, 0.0151, 0.4244], ["O", 0.1703, 0.4939, 0.4552], ["O", 0.4871, 0.0242, 0.9213], ["O", 0.4985, 0.2323, 0.9468], ["O", 0.5172, 0.0245, 0.7814], ["O", 0.353, 0.5972, 0.856], ["Ga", 0.5062, 0.9704, 0.5486], ["O", 0.6119, 0.3218, 0.5756], ["O", 0.8912, 0.7913, 0.4973], ["B", 0.5345, 0.2262, 0.5869], ["O", 0.2615, 0.8167, 0.8236], ["O", 0.1561, 0.2828, 0.5759], ["O", 0.1289, 0.6721, 0.6776], ["B", 0.7577, 0.9566, 0.5525], ["O", 0.5504, 0.5813, 0.4314], ["B", 0.9182, 0.8735, 0.9551], ["B", 0.2836, 0.4049, 0.4504], ["B", 0.6319, 0.681, 0.9466], ["Ga", 0.9705, 0.0232, 0.8903], ["Ga", 0.9442, 0.1618, 0.515], ["Ga", 0.1156, 0.7623, 0.851], ["Ga", 0.7664, 0.3811, 0.5969], ["B", 0.3117, 0.8106, 0.4462], ["O", 0.6486, 0.6013, 0.976], ["O", 0.5555, 0.4461, 0.5053], ["O", 0.4421, 0.2198, 0.6115], ["O", 0.9407, 0.0976, 0.7937], ["O", 0.4593, 0.7893, 0.8527], ["O", 0.9913, 0.1032, 0.4684], ["B", 0.6375, 0.6412, 0.4503], ["O", 0.8184, 0.2211, 0.5883], ["Ga", 0.4137, 0.5828, 0.5832]]}, "definitions": "The barrier for holes is the channel's valence edge less the insulator's, and that for electrons is the insulator's conduction edge less the channel's. By our own rule, the glass's valence edge passes over one filled level for every 20 anions, which in oxides usually puts it 0.2 to 0.7 eV under the highest, and with nitrogen can put it further. Its conduction edge passes over up to as many empty levels that are spread over fewer than ten atoms.", "run_times": ["r²SCAN and HSE06 on the channel's crystal in our DFT code (8 atoms): 15 s on 16 vCPUs (AMD EPYC).", "melt, quench and vibrations of the glass with PET-MAD, 6 runs (125 atoms): 2,158 to 3,386 s each on 4 vCPUs (AMD EPYC).", "r²SCAN relaxation of the glass in our DFT code, 6 runs (125 atoms): 205 to 811 s each on 16 vCPUs (AMD EPYC, Intel Xeon).", "levels of the glass in our DFT code, once with HSE06 and twice with dielectric-dependent PBE0, 6 runs (125 atoms): 286 to 542 s each on 16 vCPUs (AMD EPYC).", "melt and quench of the insulator on the channel with PET-MAD, 10 runs (250 atoms): 810 to 1,609 s each on 16 vCPUs (AMD EPYC, Intel Xeon).", "r²SCAN relaxation of the stack in our DFT code, 10 runs (250 atoms): 189 to 366 s each on 16 vCPUs (AMD EPYC, Intel Xeon)."]}